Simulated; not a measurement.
{"formula": "Hf2V3Pt", "space_group": "R-3m", "property": "electric field gradients and quadrupole couplings", "method": {"name": "r²SCAN", "program": "dft", "known_error": "These runs use's own PAW data, which differ from the ground state's."}, "notes": ["The gradients are for atoms at rest. Vzz is the tensor's principal value of largest size. A coupling is the size of eQVzz/h, for the isotope's tabulated quadrupole moment Q (Stone, IAEA, INDC(NDS)-0833, 2021).", "Spin–orbit coupling is left out, which can move the gradients at and beside Hf and Pt. In our tests it moved some heavy elements' by next to nothing, and Bi's in Bi₂Se₃ by over half.", "We haven't compared a gradient at Pt with measurement, so the known error doesn't cover it."], "caution": "Some of these results are doubtful; see the notes after them.", "values": {"sites": {"Hf": {"Vzz_1e21_V_per_m2": -8.84, "asymmetry": 0.0, "isotope": "177Hf", "quadrupole_coupling_size_MHz": 720, "highest_NQR_line_MHz": 154}, "V": {"Vzz_1e21_V_per_m2": -2.02, "asymmetry": 0.43, "isotope": "51V", "quadrupole_coupling_size_MHz": 2.54, "highest_NQR_line_MHz": 0.534}, "Pt": {"Vzz_1e21_V_per_m2": -12.6, "asymmetry": 0.0, "Vzz_axis": "along c"}}}, "structure": {"cell": {"a": 5.082, "c": 13.086}, "sites": [["Hf", "6c", 0, 0, 0.3749], ["V", "9d", 0.5, 0, 0.5], ["Pt", "3a", 0, 0, 0]], "relaxed_in": "r²SCAN", "starting_structure": "a calculated one from the Alexandria database"}, "ground_state": {"method": "r²SCAN", "program": "dft", "energy_above_hull_meV_per_atom": 0, "magnetic_order": "none"}, "notes_on_the_results": {"notes": ["By Löwdin's projections in the DFT code, Pt's d orbitals hold 8.74 electrons, and dxy + dx²−y² − (dxz + dyz)/2 − dz² is +0.02, with z along the axis of Vzz. These counts move charge from anions to cations, so they compare only between sites with like neighbours, and to about 0.03 electron. A positive imbalance makes Vzz more positive, but uneven p orbitals, which aren't counted, often outweigh it.", "The gradient at Pt is what is left of large parts that cancel.", "At Hf and V, a coarser mesh of k-points may change the gradient by up to a quarter, or by 0.04 × 10²¹ V/m² where it is small."]}, "run_times": {"this_property": ["r²SCAN single point with electric field gradients (6 atoms, 16×16×16 k-mesh): 1.9 min on 4 vCPUs (Intel Xeon).", "r²SCAN single point with electric field gradients on a coarser k-mesh as a check (6 atoms, 2,000 k-points): 48 s on 4 vCPUs (Intel Xeon).", "r²SCAN single point (6 atoms, 1,024 k-points): 22 s on 4 vCPUs (AMD EPYC).", "Together these used 12 vCPU-minutes."]}}